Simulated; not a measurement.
{"formula": "LiCu3TiS4", "space_group": "P-43m", "property": "relaxed structure and ground state", "method": {"name": "PBEsol", "program": "dft", "in_general": "The crystal is relaxed with density functional theory in a plane-wave PAW code, using PBEsol, a GGA functional, with spin. DFT starts from a learned potential's guess (PET-MAD or PET-OMat) where that lies near the starting structure, and from the starting structure too where the guess goes far. A few collinear magnetic orders are tried wherever a moment survives, and the relaxation keeps the starting symmetry unless such an order lowers it. All this is at 0 K, for perfectly ordered crystals, without zero-point energy, spin–orbit coupling, a Hubbard U or long-range dispersion forces."}, "structure": {"cell": {"a": 5.419}, "sites": [["Li", "1a", 0, 0, 0], ["Cu", "3c", 0, 0.5, 0.5], ["Ti", "1b", 0.5, 0.5, 0.5], ["S", "4e", 0.259, 0.259, 0.259]], "relaxed_in": "PBEsol", "starting_structure": "a calculated one, made by putting other elements into a structure from the Materials Project or the Crystallography Open Database and relaxing it with the learned potential PET-OMat", "before_relaxation": {"space_group": "P-43m", "cell": {"a": 5.496}, "sites": [["Li", "1a", 0, 0, 0], ["Cu", "3c", 0, 0.5, 0.5], ["Ti", "1b", 0.5, 0.5, 0.5], ["S", "4e", 0.2599, 0.2599, 0.2599]]}}, "values": {"volume_Å3_per_atom": 17.68, "density_g_per_cm3": 3.9, "formation_energy_eV_per_atom": -0.862, "band_gap_eV": 1.54, "least_direct_gap_eV": 1.95, "magnetic_order": "none"}, "notes_on_the_results": {"notes": ["Relaxed LiCu₃TiS₄: space group P-43m, 9 atoms in the primitive cell, 17.68 Å³ per atom, 3.90 g/cm³", "Neighbours: Li has 4 S at 2.43 Å [LiS₄ tetrahedron]. Cu has 4 S at 2.32 Å and 2 Ti at 2.71 Å [CuS₄ tetrahedron]. Ti has 4 S at 2.26 Å and 6 Cu at 2.71 Å [TiS₄ tetrahedron]. S has 1 Ti at 2.26 Å, 3 Cu at 2.32 Å and 1 Li at 2.43 Å. The shortest Li–Cu distance is 3.83 Å and Cu–Cu 3.83 Å.", "Formation energy: −0.862 eV per atom, from bcc Li (space group Im-3m), fcc Cu (space group Fm-3m), ω-Ti (space group P6/mmm; PBEsol puts this form 14 meV per atom lower than hcp Ti) and orthorhombic S₈ (space group Fddd).", "Magnetism: no moments survive from a start with parallel spins.", "Band gap (PBEsol): 1.54 eV, indirect, from R to X. The least direct gap is 1.95 eV, at a point near k = (0.13, 0.13, 0). Here k is in the reciprocal axes of the conventional cell."]}, "run_times": {"this_calculation": ["The learned potential PET-MAD, first guess at the structure, which DFT may not use (9 atoms): 12 s on 4 vCPUs (AMD EPYC).", "PBEsol single point, 2 runs (9 atoms): 9 s (256 k-points) and 12 s (54 k-points, spin-polarised) on 4 vCPUs.", "PBEsol relaxation (9 atoms, 54 k-points, 5 steps): 18 s on 4 vCPUs (AMD EPYC).", "PBEsol single point with band energies, 3 runs (9 atoms, 54 k-points): from 10 s (bands at 36 k-points) to 15 s (bands at 28 k-points) on 4 vCPUs, summing to 39 s.", "Together these used 6.0 vCPU-minutes."]}}